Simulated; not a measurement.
{"formula": "USe2Br2", "space_group": "C2/m", "property": "Bader charges", "method": {"name": "r²SCAN+rVV10, with Bader's analysis of the density", "program": "our DFT code", "known_error": "In our tests on over 100 crystals, our DFT code's and VASP's mean charges of an element differed by 0.01 e in the median, and by about 0.3 e at most, in perchlorates, where our DFT code's match a calculation with all the electrons."}, "notes": ["A Bader charge is not an oxidation state: in a salt it's usually smaller, and in an alloy it also counts how the atoms share the space.", "Our own script averages the atoms' charges, and gives any maximum of the density on a bond between two like atoms of a non-metal or metalloid to those atoms.", "The values leave out spin–orbit coupling.", "The remaining notes are on the crystal's structure and ground state.", "A partly filled 5f shell has several states in r²SCAN, and a calculation can end in one that is up to 0.1 eV per atom above the lowest, with another gap and another ranking of the magnetic orders.", "The ground state's moments on uranium are the spins alone, without the orbital moments that spin–orbit coupling brings. The real moments on uranium, and their order, may be quite different, or they may vanish.", "r²SCAN puts the filled 5f levels of uranium too high and the empty ones too low, so the real gap may be much wider than r²SCAN's, as it was by 1.5 to 2 eV in our tests of three dioxides.", "r²SCAN+rVV10 can choose the wrong magnetic order, or give one to a crystal that really has none."], "structure": {"cell": {"a": 7.074, "b": 13.21, "c": 7.099, "beta": 111.72}, "sites": [["U", "4g", 0, 0.1453, 0], ["Se", "4i", 0.1359, 0, 0.3333], ["Se", "4i", 0.3338, 0, 0.1334], ["Br", "8j", 0.2689, 0.295, 0.2516]], "relaxed_in": "r²SCAN+rVV10", "starting_structure": "a calculated one from the Alexandria database"}, "values": {"mean_charges_e": {"U": 2.05, "Se": -0.42, "Br": -0.6}, "mean_basin_volumes_Å3": {"U": 19.6, "Se": 32.0, "Br": 34.6}}, "ground_state": {"method": "r²SCAN+rVV10", "program": "our DFT code", "energy_above_hull_meV_per_atom": 0, "magnetic_order": "antiferromagnetic"}, "run_times": {"this_property": ["Our DFT code, r²SCAN+rVV10 single point with Bader charges (20 atoms, 80 k-points, spin-polarised): 6.3 min on 16 vCPUs (Intel Xeon)."]}}